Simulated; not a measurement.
{"formula": "Li3Mn2Cr2O8", "space_group": "P-1", "property": "relaxed structure and formation energy", "method": {"name": "r²SCAN+U (U = 1.7 eV on Mn and 1 eV on Cr)", "program": "dft", "known_error": "On oxides and halides with a U in our tests, it missed measured formation enthalpies by 0.03 eV per atom and volumes by 1% on average. Its competing phases and elements may have used any of our builds. Put on one zero, their energies agreed within 0.13 meV per atom in nine of ten, but about one magnetic run in fifty ended in another state."}, "notes": ["A learned potential took the relaxation's first steps, and DFT finished it. No distortion of lower symmetry was looked for, except any that an order of spins or orbitals brings, so the crystal may be unstable against one.", "The hull is built from a list of measured and predicted phases of these elements, in the same method. Most of those were relaxed by a learned potential and then loosely by DFT, which in a few left the potential's cell as it was.", "The energies of the metals with a U, and of O₂, F₂ and Cl₂, each have a shift that is fitted to measured formation enthalpies.", "A label such as Li1 counts that element's sites, in the structure's order.", "The formation energy is relative to bcc Li, Mn's fitted energy, Cr's fitted energy and O₂'s fitted energy.", "In our tests on oxides, the gap in r²SCAN with a U missed measured ones by 0.5 eV on average, and was about as often too wide as too narrow.", "r²SCAN+U can choose the wrong magnetic order, or give one to a crystal that really has none."], "caution": "Some of these results are doubtful; see the notes after them.", "values": {"formation_energy_eV_per_atom": -2.234, "energy_above_hull_meV_per_atom": 32, "band_gap_eV": 1.02, "gap_is_direct": false, "least_direct_gap_eV": 1.4, "density_g_per_cm3": 4.29, "volume_Å3_per_atom": 9.36, "magnetic_order": "ferrimagnetic", "kind_of_order_is_decided_in_this_method": true, "net_moment_μB_per_formula_unit": 7.0, "dimensions_of_bonding": 3, "is_polar": false, "nearest_neighbours_Å": {"Mn–O": 1.88, "Cr–O": 1.99, "Li–O": 2.02}, "neighbours": {"Li1 and Li2": "6 O at 2.09 to 2.22 Å [LiO₆ octahedron, angles 80 to 100°]", "Li3": "6 O (2 at 2.02 and 4 at 2.15 Å) [LiO₆ octahedron, angles 81 to 99°]", "Mn1": "6 O (2 at 1.88, 2 at 1.91 and 2 at 1.92 Å) [MnO₆ octahedron, angles 87 to 93°]", "Mn2": "6 O (2 at 1.93, 2 at 1.96 and 2 at 2.21 Å) [MnO₆ octahedron, uneven bonds, angles 79 to 101°]", "Cr1 and Cr2": "6 O at 1.99 to 2.01 Å [CrO₆ octahedron, angles 81 to 99°]", "O1": "1 Mn at 1.93 Å, 2 Cr at 2.00 and 2.01 Å and 3 Li (1 at 2.11, 1 at 2.15 and 1 at 2.21 Å)", "O2": "2 Mn at 1.92 and 1.96 Å, 1 Cr at 2.00 Å and 2 Li at 2.09 and 2.15 Å", "O3": "2 Mn at 1.88 and 2.21 Å, 1 Cr at 1.99 Å and 2 Li at 2.02 and 2.10 Å", "O4": "1 Mn at 1.91 Å, 2 Cr at 2.00 Å and 2 Li at 2.11 and 2.22 Å"}, "shortest_distances_of_other_pairs_Å": {"Li–Li": 2.88, "Li–Mn": 2.88, "Mn–Cr": 2.88, "Li–Cr": 2.89, "Cr–Cr": 2.91, "Mn–Mn": 2.97}, "lowest_mixture_of_other_formulas": [{"formula": "Li2MnO3", "space_group": "C2/m", "share_of_atoms": 0.4, "formation_energy_eV_per_atom": -2.198, "structure_is_from": "the Materials Project"}, {"formula": "MnCr2O4", "space_group": "Fd-3m", "share_of_atoms": 0.233, "formation_energy_eV_per_atom": -2.337, "structure_is_from": "the Materials Project"}, {"formula": "LiMnCrO4", "space_group": "Imma", "share_of_atoms": 0.233, "formation_energy_eV_per_atom": -2.232, "structure_is_from": "the Materials Project"}, {"formula": "LiCrO2", "space_group": "R-3m", "share_of_atoms": 0.133, "formation_energy_eV_per_atom": -2.41, "structure_is_from": "the Materials Project"}], "energy_above_that_mixture_meV_per_atom": 32}, "structure": {"cell": {"a": 5.765, "b": 5.79, "c": 5.799, "alpha": 119.77, "beta": 118.27, "gamma": 90.31}, "sites": [["Li", "1b", 0, 0, 0.5], ["Li", "1c", 0, 0.5, 0], ["Li", "1f", 0.5, 0, 0.5], ["Mn", "1e", 0.5, 0.5, 0], ["Mn", "1g", 0, 0.5, 0.5], ["Cr", "1d", 0.5, 0, 0], ["Cr", "1h", 0.5, 0.5, 0.5], ["O", "2i", 0.255, 0.7425, 0.5242], ["O", "2i", 0.2655, 0.2897, 0.5449], ["O", "2i", 0.2878, 0.7475, 0.0213], ["O", "2i", 0.2844, 0.2724, 0.0242]], "relaxed_in": "r²SCAN+U (U = 1.7 eV on Mn and 1 eV on Cr)", "before_relaxation": {"source": "a calculated one from the Alexandria database", "space_group": "P-1", "cell": {"a": 5.867, "b": 5.873, "c": 5.92, "alpha": 119.05, "beta": 118.61, "gamma": 90.56}, "sites": [["Li", "1a", 0, 0, 0], ["Li", "1c", 0, 0.5, 0], ["Li", "1f", 0.5, 0, 0.5], ["Mn", "1e", 0.5, 0.5, 0], ["Mn", "1g", 0, 0.5, 0.5], ["Cr", "1d", 0.5, 0, 0], ["Cr", "1h", 0.5, 0.5, 0.5], ["O", "2i", 0.2615, 0.7385, 0.5289], ["O", "2i", 0.2681, 0.2905, 0.5421], ["O", "2i", 0.2789, 0.7496, 0.0179], ["O", "2i", 0.2857, 0.2726, 0.0339]]}}, "notes_on_the_results": {"notes": ["The crystal's relaxation moved far from the starting structure.", "Through their 6 O, Li1 and Li2 each share edges with 4 Li, 4 Mn and 2 Cr, and corners with 6 Cr. Through its 6 O, Li3 shares edges with 4 Li, 2 Mn and 4 Cr, and corners with 6 Mn. Through its 6 O, Mn1 shares edges with 6 Li, 2 Mn and 4 Cr. Through its 6 O, Mn2 shares edges with 4 Li, 2 Mn and 4 Cr, and corners with 6 Li. Through its 6 O, each Cr shares edges with 4 Li, 4 Mn and 2 Cr, and corners with 6 Li.", "Another structure of this formula, one from the Materials Project in space group P-1 too but with its atoms arranged differently, lies 33 meV per atom above the crystal.", "In rougher runs, whose k-points may differ, another magnetic order lies only 2.9 meV per Mn or Cr atom above the one that is given, and has a gap in r²SCAN+U that is about 0.3 eV wider.", "Occupations of the d shells' natural orbitals, out of 1 for each spin, with U = 1 eV on Cr and 1.7 eV on Mn: Mn1, majority 1.00 × 2, 0.99, 0.51, 0.49 and minority 0.35, 0.31, 0.13, 0.12, 0.11; Mn2, majority 1.00 × 2, 0.99 × 2, 0.47 and minority 0.24, 0.16, 0.08, 0.07, 0.06; Cr1, majority 0.99, 0.98, 0.97, 0.31 × 2 and minority 0.25, 0.23, 0.10, 0.09 × 2; Cr2, majority 0.99, 0.98 × 2, 0.31, 0.30 and minority 0.25, 0.24, 0.11, 0.10, 0.09.", "The electrons with a U may settle in several states, and this is the lowest that a search found in this cell.", "The band gap is indirect, from Γ to the zone-boundary point k = (0.5, 0.5, −0.5). Both edges of the gap belong to the majority spin. The least direct gap within one spin lies at a point near k = (0.48, 0.4, −0.52). Here k is in the reciprocal axes of the conventional cell."]}, "run_times": {"relaxation_and_ground_state": ["The learned potential PET-OMat, first guess at the structure, which DFT may not use (15 atoms): 9 s on 4 vCPUs (Intel Xeon).", "r²SCAN+U single point, 8 runs (15 atoms, spin-polarised): from 23 s (60 k-points, light settings) to 38 s (4×4×4 k-mesh) on 4 vCPUs (Intel Xeon), summing to 3.8 min.", "r²SCAN+U single point, 58 runs (spin-polarised): from 8 s (15 atoms, 5×5×5 k-mesh, light settings) to 2.1 min (30 atoms, 168 k-points) on 16 vCPUs, summing to 28 min.", "r²SCAN+U search for the lowest filling of the orbitals, 2 runs (15 atoms, 3×3×3 k-mesh, spin-polarised, light settings): 23 to 87 s each on 4 vCPUs (Intel Xeon).", "r²SCAN+U relaxation, 11 runs (spin-polarised): from 26 s (15 atoms, 4×4×4 k-mesh, 7 steps) to 2.9 min (30 atoms, 64 k-points, 17 steps) on 16 vCPUs (Intel Xeon), summing to 11 min.", "r²SCAN+U single point with band energies, 4 runs (15 atoms, 7×7×7 k-mesh, spin-polarised): from 16 s (bands at 45 k-points) to 82 s (bands at 230 k-points) on 16 vCPUs, summing to 2.8 min.", "Together these used 12 vCPU-hours."]}}